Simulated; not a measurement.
{"defect": "a vacancy of O", "place": "8.0 Å from the electrode's outer plane at interface 2, in the amorphous SiO₂", "stack": "amorphous SiO₂ between TaN(001) electrodes with 4.0 more O per nm²", "series": ["A vacancy of O, in a stack of amorphous SiO₂ between TaN(001) electrodes with 4.0 more O per nm², by its depth"], "model": "The clean cell has 281 atoms and an area of 126 Å², with sides of 11.2 and 11.2 Å. It repeats the electrode and the oxide with no vacuum, so it's a shorted capacitor with two interfaces, whose outer planes of metal are 19.9 Å apart. The electrode is 5 atomic planes of stoichiometric rock-salt TaN(001). It has r²SCAN's lattice. The oxide has 5 O atoms beyond its formula for each interface. The learned potential PET-MAD melted the oxide and cooled it over 19 ps to its bulk's density, with springs that kept the electrode whole, the silica fully bonded and the layers from mixing. r²SCAN took the lowest of 3 such stacks, tried 28 local disturbances on it (none of the last round lowered it by over 0.06 eV), and relaxed its atoms and period. It is one model, and a real interface has many structures. A barrier comes from a straight line through the oxide's inner potentials, extended towards the metal, though in a glass they can bend. ", "method": "Plane-wave PAW DFT, with waves that fade out about a cutoff of 510 eV and end at 561, a shifted 2×2×1 k-mesh and 0.2 eV of Gaussian smearing, extrapolated to none. The meta-GGA r²SCAN and the screened hybrid HSE06 each relaxed all the atoms, and the meta-GGA LAK is a single point on r²SCAN's structures. Each functional's last run had a search for lower electronic states, and a free spin unless a note says otherwise. A hybrid gives the oxide the widest gap of these, and is the least suited to the metal. The learned potential PET-MAD relaxed 15 starts at this site. r²SCAN relaxed 4 of the resulting forms and the unrelaxed site, and then the lowest with its ions moved as for a higher and a lower charge. HSE06 began from r²SCAN's lowest, from any near rival of another charge, from the unrelaxed site, and with those moves if a level lay near the Fermi level. Before r²SCAN's lowest form was chosen, another learned potential relaxed 64 distortions of the best so far, which gave no new form to try. The lattice is the clean stack's. Every formation energy includes r²SCAN's step to a 4×4×1 mesh, which is +0.01 eV. The oxide's band edges are its bulk's in the same functional, lined up by the potential at its inner atoms. A glass's lie in the tails of its bands. The cell is neutral, so any charge on the defect comes from the electrodes, whose Fermi level sets it. Every value is for this cell's 8.0 × 10¹³ defects per cm², with no correction to a lone defect. Inside the oxide that density favours smaller charges, lowers a positive defect's levels and raises a negative one's. No value has vibrations or temperature.", "known_errors": "Against 10 measured barriers for electrons, in stacks with stoichiometric interfaces, HSE06 was 1.34 eV off on average (42% of their size), mostly too low. That failed our check, as it did no better between like cases than predicting no change. Against 8 measured barriers for electrons, in stacks with oxidised interfaces, HSE06 was 0.80 eV off on average (25% of their size), mostly too low. That failed our check, as it did no better between like cases than predicting no change. A defect's shift of the barrier had the measured sign in 9 of 9 cases in HSE06, as a median over sites, though 7 of those medians were under 0.1 eV. No formation energy or size of a shift was checked. Where this model's barriers differ from a real gate's, a defect inside the oxide can take another charge there, and its energy differs by about its charge times that. In r²SCAN, doubling the cell's area (at one k-point) lowered the formation energies of charged defects inside the oxide by 0.07 to 0.21 eV in HfO₂ (four cases, averaging 3.5% of their mean size) and by 0.4 to 0.5 eV in SiO₂ (three, 23%). It moved two in amorphous Al₂O₃ by −0.1 and +0.7 eV, the second of which had rebuilt the small cell's glass, and two at an interface by up to 0.06 eV. A harder search, from other random starts, agreed within 0.02 eV in 22 of 23 sampled cases, and lowered one O vacancy in a glass by 1.4 eV (23%). Both used only PET-MAD. Further starts from another learned potential lowered 5 of 50 cases by over 0.1 eV, by a median of 0.4 eV (19%) and up to 4.8, and the method says whether this case had those. No search annealed, so a lower form can still be missed, above all in a glass.", "notes": ["In HSE06, LAK and r²SCAN the program warned that some Bader basins are unstable, as they can be in a metal, so those atoms' charges are less sure.", "In the scavenging energy for a vacancy of N, the O ended 1.8 Å from that site, in a void beside it. "], "conventions": "A formation energy exchanges atoms with O₂ molecules. Edges and peaks count from the Fermi level, and the near atoms' places from the defect, with z rising through the oxide from interface 1 to 2. The barrier runs from the Fermi level to the oxide's conduction edge, and HSE06's is for its own relaxed stack. The bands' shift fades towards a far electrode because the two are shorted. A peak is one in the density of Kohn–Sham states on the oxide's atoms near the defect, between −5 and +2.8 eV, and isn't a charge transition level. An orbital of both spins that lay wholly on those atoms would count as two states. The defect's charge state counts from the clean site, and is inferred from the count of electrons, the spin and the electrode's gain of Bader electrons, where those agree. Other charge states are given if they were found within 0.7 eV in r²SCAN, or 0.35 in HSE06. The electrode's gain is a tenth to four fifths of the charge, since the oxide's polarisation offsets part of it, and its outer layer can take part. The energy of moving this site's O atom elsewhere is the vacancy's formation energy plus that of the O in its new place, in a separate cell with r²SCAN's structure, so the two don't interact. A negative scavenging energy means that the electrode's interior would take it. An O that is added at the interface often takes another's site and pushes that one along it or into the oxide, so its energy depends on this model's structure.", "the_site_in_the_clean_stack_in_r²SCAN": [{"atom": "O205", "bonds_angstrom": ["Si 1.62", "Si 1.63"], "bader_charge": -1.66}], "formation_energy_eV": {"HSE06": 5.23, "LAK": 5.44, "r²SCAN": 5.45}, "inferred_charge_state": {"HSE06": "0", "LAK": "0", "r²SCAN": "0"}, "scavenging_energies_eV": {"between the electrode's inner atoms": {"HSE06": 4.53, "LAK": 3.27, "r²SCAN": 4.03}, "in a void beside a vacancy of N that the electrode already has": {"HSE06": 4.2, "LAK": 3.59, "r²SCAN": 3.92}}, "moving_its_O_to_the_nearer_interface_eV": {"HSE06": 1.92, "LAK": 1.6, "r²SCAN": 1.71}, "electron_barrier_of_the_clean_interface_eV": {"HSE06": 3.3, "LAK": 2.68, "r²SCAN": 2.95}, "agreement_of_the_functionals": {"formation_energy": "the same sign in all, with a spread of 0.22 eV, or 4% of its mean size"}, "relaxed_structure": {"HSE06": {"bonds_angstrom": {"Si184": {"O157": 1.61, "O166": 1.68, "O212": 1.69, "Si150": 2.31}, "Si150": {"O177": 1.61, "O266": 1.62, "O187": 1.63, "Si184": 2.31}}, "distances_across_the_vacancy_angstrom": {"Si184–Si150": {"now": 2.31, "clean": 2.76}}, "new_bonds_between_host_atoms_angstrom": {"Si150–Si184": 2.31}, "largest_move_of_a_host_atom_angstrom": {"within 5 Å": 0.69, "beyond": 0.71}, "near_atoms_angstrom": {"Si184": [-0.14, 1.54, -0.39], "Si150": [1.53, -0.04, -0.6], "O177": [1.83, -0.99, 0.66], "O157": [-0.58, 1.65, -1.94], "O212": [-1.38, 2.15, 0.58], "O187": [1.58, -0.79, -2.05], "O166": [0.87, 2.69, 0.3], "O266": [2.78, 0.98, -0.55], "O229": [-1.86, -2.53, -0.37], "Si182": [-0.41, 3.42, 1.03], "Si226": [2.98, -2.1, 0.84], "Si194": [-1.09, -3.6, -1.37], "O246": [-0.69, -2.96, -2.8], "O156": [2.65, -3.21, -0.26], "O209": [0.25, -4.15, -0.66], "Si202": [-1.06, 2.48, -3.24], "Si135": [3.31, 2.25, -1.37]}}, "r²SCAN": {"bonds_angstrom": {"Si184": {"O157": 1.62, "O166": 1.68, "O212": 1.69, "Si150": 2.31}, "Si150": {"O177": 1.61, "O266": 1.62, "O187": 1.63, "Si184": 2.31}}, "distances_across_the_vacancy_angstrom": {"Si184–Si150": {"now": 2.31, "clean": 2.76}}, "new_bonds_between_host_atoms_angstrom": {"Si150–Si184": 2.31}, "largest_move_of_a_host_atom_angstrom": {"within 5 Å": 0.71, "beyond": 0.75}}}, "electrons": {"HSE06": {"oxide_edges_nearest_the_defect_in_the_clean_stack_eV": {"valence": -4.14, "conduction": 3.33}, "those_edges_as_the_layer_of_defects_shifts_them_eV": {"valence": -4.15, "conduction": 3.32}, "peaks_that_it_adds_in_that_gap": [{"eV": -3.36, "state": "filled", "states_on_the_near_atoms": 1.8, "mostly_on": ["Si184", "Si150", "O166", "O266"]}], "bader_electrons_gained_by_the_electrode": 0.01, "bader_charges": {"Si184": 2.4, "Si150": 2.61}, "their_changes_from_the_clean_stack": {"Si184": -0.91, "Si150": -0.73}, "spin_on_the_near_atoms_muB": 0.0, "shift_of_the_oxide's_bands_eV_by_distance_from_that_interface": {"4 Å": 0.04, "7 Å": 0.0, "11 Å": 0.03, "14 Å": 0.0, "16 Å": 0.0}}, "LAK": {"oxide_edges_nearest_the_defect_in_the_clean_stack_eV": {"valence": -3.53, "conduction": 2.69}, "those_edges_as_the_layer_of_defects_shifts_them_eV": {"valence": -3.53, "conduction": 2.69}, "peaks_that_it_adds_in_that_gap": [{"eV": -3.0, "state": "filled", "states_on_the_near_atoms": 1.7, "mostly_on": ["Si184", "Si150", "O166", "O266"]}], "bader_electrons_gained_by_the_electrode": 0.02, "bader_charges": {"Si184": 2.42, "Si150": 2.63}, "their_changes_from_the_clean_stack": {"Si184": -0.94, "Si150": -0.75}, "spin_on_the_near_atoms_muB": 0.0, "shift_of_the_oxide's_bands_eV_by_distance_from_that_interface": {"4 Å": 0.05, "7 Å": 0.0, "11 Å": 0.03, "14 Å": 0.0, "16 Å": 0.0}}, "r²SCAN": {"oxide_edges_nearest_the_defect_in_the_clean_stack_eV": {"valence": -3.39, "conduction": 2.97}, "those_edges_as_the_layer_of_defects_shifts_them_eV": {"valence": -3.39, "conduction": 2.97}, "peaks_that_it_adds_in_that_gap": [{"eV": -2.83, "state": "filled", "states_on_the_near_atoms": 1.7, "mostly_on": ["Si184", "Si150", "O166", "O266"]}], "bader_electrons_gained_by_the_electrode": 0.01, "bader_charges": {"Si184": 2.4, "Si150": 2.61}, "their_changes_from_the_clean_stack": {"Si184": -0.92, "Si150": -0.75}, "spin_on_the_near_atoms_muB": 0.0, "shift_of_the_oxide's_bands_eV_by_distance_from_that_interface": {"4 Å": 0.05, "7 Å": 0.0, "11 Å": 0.03, "14 Å": 0.0, "16 Å": 0.0}}}, "run_times": ["search of the defect's forms with the learned potential PET-MAD, 5 runs (280 to 282 atoms): 211 to 558 s each on 16 vCPUs (AMD EPYC, Intel Xeon).", "relaxation with r²SCAN, 23 runs (280 to 282 atoms): 135 to 1,531 s each on 16 vCPUs (AMD EPYC, Intel Xeon).", "single point with r²SCAN, 10 runs (280 to 282 atoms): 424 to 1,458 s each on 32 vCPUs (AMD EPYC).", "relaxation with r²SCAN, 7 runs (280 atoms): 1,035 to 2,151 s each on 32 vCPUs (Intel Xeon).", "relaxations with a learned potential, and not DFT, 5 runs (280 to 282 atoms): 9 to 16 s each on one shared H100.", "single point with r²SCAN, 2 runs (280 atoms): 22 to 59 s each on one H100.", "relaxation with r²SCAN (281 atoms): 25 s on one H100.", "single point with HSE06, 5 runs (280 to 282 atoms): 190 to 238 s each on one H200.", "relaxation with HSE06 (281 atoms): 74 s on one H200.", "relaxation with HSE06, 2 runs (280 atoms): 67 to 108 s each on one H100.", "single point with HSE06, 2 runs (280 to 281 atoms): 232 to 249 s each on one H100.", "relaxation with HSE06 (281 atoms): 4,556 s on 32 vCPUs (Intel Xeon).", "single point with LAK, 5 runs (280 to 282 atoms): 858 to 1,620 s each on 32 vCPUs (AMD EPYC, Intel Xeon).", "single point with LAK (280 atoms): 69 s on one H100.", "survey of an interstitial's places with the learned potential PET-MAD, 2 runs (282 atoms): 165 to 201 s each on 16 vCPUs (AMD EPYC).", "single point with PBEsol, 5 runs (280 to 282 atoms): 390 to 1,075 s each on 32 vCPUs (AMD EPYC)."]}